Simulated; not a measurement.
{"title": "Ga in place of Al, by its depth in AlAs(110)", "sort": "surface segregation", "process": "epitaxy on AlAs from the vapour, or its doping, pretreatment or contamination", "equation": "Ga (deep) + Al (shallow) → Ga (shallow) + Al (deep)", "surface": "AlAs(110): unreconstructed, and the face of cleavage rather than the usual one of growth. It is clean.", "series": [{"series": "surface segregation, as the crystal changes (dopant: Ga; its sublattice: cation sites; face: (110); cover: none)", "what_changes": "the crystal", "here": "AlAs"}, {"series": "surface segregation, as the dopant changes (its sublattice: cation sites; crystal: AlAs; face: (110); cover: none)", "what_changes": "the dopant", "here": "Ga"}, {"series": "surface segregation, as the face changes (dopant: Ga; its sublattice: cation sites; crystal: AlAs; cover: none)", "what_changes": "the face", "here": "(110)"}], "method": {"slab": "The slab has 9 atomic layers, and was built at the bulk's r²SCAN+rVV10 lattice constants. Its lowest layer is held, as is the underside's ending of H. The top's reconstruction and cover were chosen, and weren't tested against others. The dopant was relaxed from the lattice's sites. No other form, such as an interstitial, was searched for. For this record DFT relaxed all but the 24 held atoms of the slab's 120 (Al₅₃GaAs₅₄H₁₂), in a periodic cell of 12.02 by 11.33 Å at 90° (1.36 nm²) that is 30 Å high.", "dft": "Plane-wave PAW DFT in our DFT code, with a cutoff of 510 eV (around which the plane waves fade out), a 2×2 mesh of k-points shifted from Γ by 0.5 and 0.5 of a step, Gaussian smearing of 0.02 eV and a dipole correction. Structures were converged on r²SCAN+rVV10's own forces, to 0.03 eV/Å unless a doubt says otherwise, by our optimiser, in which a learned potential only chooses the next point. Each energy is then a single point with a search for lower electronic states, magnetic ones included. The values in HSE06-D3(BJ), rev-vdW-DF2, RPBE and ωB97M-V are such single points on r²SCAN+rVV10's structures, and not those methods' own minima or saddles. RPBE has no dispersion term, so can put a state that dispersion binds, as it does a large adsorbed molecule, far too high. The values on a finer k-mesh are single points on the same structures. VASP 6.6.1 repeated r²SCAN+rVV10's single points, with its own PAW datasets and a cutoff of 600 eV.", "search": "Each slab was relaxed by DFT from the built lattice, with no search for rebuilt forms, so a lower form may exist."}, "known_errors": ["This sort of step missed our check against measurements. Against 6 measured segregation enthalpies on Si(001) and Ge(001), r²SCAN+rVV10 was off by 0.29 eV on average (53% of their mean size), and too low in 4. On the same structures the error was 0.30 eV (53%) in HSE06-D3(BJ), 0.26 eV (47%) in rev-vdW-DF2, 0.28 eV (51%) in RPBE. Of 9 differences over 0.3 eV between those cases, r²SCAN+rVV10 had the right sign in 8, and was off by 0.39 eV (72%) on average. The references are all one laboratory's, from growth that may not have reached equilibrium, and no compound was checked.", "On our structures, mostly of non-metals, VASP's single points repeated 133 of r²SCAN+rVV10's barriers to 0.008 eV on average (1% of their mean size), and 159 reaction energies to 0.012 eV (1%). A finer k-mesh moved such values by under 0.01 eV on average (under 1%), and by 0.17 eV at most.", "Segregation energies can depend more on the k-mesh than that average, where the dopant gives a carrier. A dopant can also give its carrier to the surface's own states, and its energy then needn't have levelled off by the deep reference's layer.", "Energies are electronic ones, extrapolated to no smearing, with no zero-point, thermal or entropy terms and no spin–orbit coupling. They hold for this slab and coverage, and the slab's size wasn't varied for this case."], "values": [{"quantity": "segregation energy to the top atomic layer", "definition": "The neutral slab's energy with the Ga atom there, less that with it in the sixth atomic layer, so it's negative where the shallower site is favoured. There is one Ga atom to 136 Å² of the face, so neither state is the dilute bulk's.", "eV": {"r²SCAN+rVV10": -0.2, "HSE06-D3(BJ)": -0.21, "rev-vdW-DF2": -0.23, "RPBE": -0.25, "ωB97M-V": -0.22, "r²SCAN+rVV10 on a finer k-mesh": -0.2, "r²SCAN+rVV10 in VASP": -0.21}, "agreement": "The slab's 4 methods with dispersion agree on the sign, and span 0.03 eV, or 15% of r²SCAN+rVV10's value. RPBE, without dispersion, has the same sign as r²SCAN+rVV10."}, {"quantity": "segregation energy to the second atomic layer", "definition": "As for the value before, at this site.", "eV": {"r²SCAN+rVV10": 0.03, "HSE06-D3(BJ)": 0.04, "rev-vdW-DF2": 0.01, "RPBE": 0.02, "ωB97M-V": 0.03, "r²SCAN+rVV10 on a finer k-mesh": 0.03, "r²SCAN+rVV10 in VASP": 0.03}, "agreement": "The slab's 4 methods with dispersion agree on the sign, and span 0.03 eV."}, {"quantity": "segregation energy to the third atomic layer", "definition": "As for the value before, at this site.", "eV": {"r²SCAN+rVV10": -0.01, "HSE06-D3(BJ)": -0.01, "rev-vdW-DF2": -0.01, "RPBE": -0.01, "ωB97M-V": -0.01, "r²SCAN+rVV10 on a finer k-mesh": -0.01, "r²SCAN+rVV10 in VASP": -0.01}, "agreement": "The slab's 4 methods with dispersion agree on the sign, and span 0.00 eV."}, {"quantity": "segregation energy to the fourth atomic layer", "definition": "As for the value before, at this site.", "eV": {"r²SCAN+rVV10": 0.0, "HSE06-D3(BJ)": 0.0, "rev-vdW-DF2": 0.0, "RPBE": 0.0, "ωB97M-V": 0.0, "r²SCAN+rVV10 on a finer k-mesh": 0.0, "r²SCAN+rVV10 in VASP": 0.0}, "agreement": "The slab's 4 methods with dispersion span 0.00 eV."}], "states": {"about": "All of these are r²SCAN+rVV10's, unless a key names another method. An atom's number is its place in the cell, and a bonded neighbour is any atom within about 1.3 times the sum of the covalent radii, which at a saddle can be a mere contact. A slab's gap and edges are those of the whole thin slab at its k-points, surface states and underside included, so they aren't the material's own. Those points omit Γ, so they can overstate even the slab's gap, and serve only to compare states. The dipole is the whole cell's, and is positive where its positive end is on top.", "each": [{"state": "Ga in the top atomic layer", "formula": "Al₅₃GaAs₅₄H₁₂", "forms_relaxed_by_dft": 1, "bonded_neighbours_Å": {"Ga8": "As4 2.42, As5 2.42, As20 2.42"}, "bader_charges_e": {"Ga8": 0.69}, "gap_eV": {"r²SCAN+rVV10": 1.75, "HSE06-D3(BJ)": 2.09}, "band_edges_from_the_vacuum_eV": {"r²SCAN+rVV10": {"highest_filled": -5.75, "lowest_empty": -4.0}, "HSE06-D3(BJ)": {"highest_filled": -5.93, "lowest_empty": -3.84}}, "dipole_e_Å": 0.03, "positions_Å": "As4 2.01 4.01 23.53; As5 6.01 4.01 23.53; Ga8 4.01 5.18 22.85; As20 4.01 7.03 21.28"}, {"state": "Ga in the second atomic layer", "formula": "Al₅₃GaAs₅₄H₁₂", "forms_relaxed_by_dft": 1, "bonded_neighbours_Å": {"Ga16": "As13 2.46, As14 2.46, As4 2.47, As28 2.48"}, "bader_charges_e": {"Ga16": 0.74}, "gap_eV": {"r²SCAN+rVV10": 1.76, "HSE06-D3(BJ)": 2.09}, "band_edges_from_the_vacuum_eV": {"r²SCAN+rVV10": {"highest_filled": -5.73, "lowest_empty": -3.97}, "HSE06-D3(BJ)": {"highest_filled": -5.91, "lowest_empty": -3.81}}, "dipole_e_Å": 0.04, "positions_Å": "As4 2.00 4.00 23.54; As13 0.00 1.36 21.29; As14 4.01 1.36 21.29; Ga16 2.00 2.78 21.39; As28 2.00 4.16 19.32"}, {"state": "Ga in the third atomic layer", "formula": "Al₅₃GaAs₅₄H₁₂", "forms_relaxed_by_dft": 1, "bonded_neighbours_Å": {"Ga32": "As44 2.45, As28 2.46, As29 2.46, As20 2.48"}, "bader_charges_e": {"Ga32": 0.77}, "gap_eV": {"r²SCAN+rVV10": 1.75, "HSE06-D3(BJ)": 2.09}, "band_edges_from_the_vacuum_eV": {"r²SCAN+rVV10": {"highest_filled": -5.73, "lowest_empty": -3.98}, "HSE06-D3(BJ)": {"highest_filled": -5.92, "lowest_empty": -3.83}}, "dipole_e_Å": 0.04, "positions_Å": "As20 4.01 7.03 21.29; As28 2.00 4.16 19.33; As29 6.01 4.16 19.33; Ga32 4.01 5.58 19.28; As44 4.01 7.01 17.29"}, {"state": "Ga in the fourth atomic layer", "formula": "Al₅₃GaAs₅₄H₁₂", "forms_relaxed_by_dft": 1, "bonded_neighbours_Å": {"Ga40": "As37 2.45, As38 2.45, As28 2.46, As52 2.46"}, "bader_charges_e": {"Ga40": 0.79}, "gap_eV": {"r²SCAN+rVV10": 1.74, "HSE06-D3(BJ)": 2.08}, "band_edges_from_the_vacuum_eV": {"r²SCAN+rVV10": {"highest_filled": -5.73, "lowest_empty": -3.99}, "HSE06-D3(BJ)": {"highest_filled": -5.91, "lowest_empty": -3.84}}, "dipole_e_Å": 0.04, "positions_Å": "As28 2.00 4.16 19.33; As37 0.00 1.34 17.29; As38 4.01 1.34 17.29; Ga40 2.00 2.76 17.31; As52 2.00 4.17 15.30"}, {"state": "Ga in the sixth atomic layer", "formula": "Al₅₃GaAs₅₄H₁₂", "forms_relaxed_by_dft": 1, "bonded_neighbours_Å": {"Ga64": "As61 2.45, As62 2.45, As52 2.46, As76 2.46"}, "bader_charges_e": {"Ga64": 0.79}, "gap_eV": {"r²SCAN+rVV10": 1.74, "HSE06-D3(BJ)": 2.08}, "band_edges_from_the_vacuum_eV": {"r²SCAN+rVV10": {"highest_filled": -5.73, "lowest_empty": -3.99}, "HSE06-D3(BJ)": {"highest_filled": -5.91, "lowest_empty": -3.84}}, "dipole_e_Å": 0.04, "positions_Å": "As52 2.00 4.17 15.30; As61 0.00 1.34 13.30; As62 4.01 1.34 13.30; Ga64 2.00 2.75 13.29; As76 2.00 4.17 11.27"}]}, "run_times": ["r²SCAN+rVV10 relaxation in our DFT code, with the learned potential PET-MAD choosing the steps, 5 runs (120 atoms): 102 to 267 s each on 16 vCPUs (AMD EPYC, Intel Xeon).", "r²SCAN+rVV10 single point in our DFT code, with a search for lower electronic states, 5 runs (120 atoms): 168 to 340 s each on 16 vCPUs (AMD EPYC, Intel Xeon 6975P-C).", "rev-vdW-DF2 single point in our DFT code, with a search for lower electronic states, 5 runs (120 atoms): 98 to 266 s each on 16 vCPUs (AMD EPYC, Intel Xeon).", "RPBE single point in our DFT code, with a search for lower electronic states, 5 runs (120 atoms): 94 to 184 s each on 16 vCPUs (AMD EPYC, Intel Xeon, Intel Xeon 6975P-C).", "HSE06-D3(BJ) single point in our DFT code, with a search for lower electronic states, 5 runs (120 atoms): 822 to 2,405 s each on 16 vCPUs (AMD EPYC, Intel Xeon).", "a run of our DFT code that needed more memory, 5 runs (120 atoms): 1,208 to 3,269 s each on 16 vCPUs (AMD EPYC, AMD EPYC 9755, Intel Xeon).", "ωB97M-V single point in our DFT code, with a search for lower electronic states, 3 runs (120 atoms): 77 to 87 s each on one H100.", "r²SCAN+rVV10 single point in our DFT code, with a search for lower electronic states, 5 runs (120 atoms): 352 to 793 s each on 32 vCPUs (AMD EPYC 9755, Intel Xeon).", "ωB97M-V single point in our DFT code, with a search for lower electronic states, 2 runs (120 atoms): 2,843 to 4,160 s each on 32 vCPUs (AMD EPYC 9755, Intel Xeon)."]}